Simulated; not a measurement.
{"formula": "Sr2CuO2Cl", "space_group": "R-3m", "property": "band gap under pressure", "method": {"name": "r²SCAN, from cells of slightly less and more volume with the shape and atoms relaxed, at 0 K", "program": "dft", "known_error": "In our tests of r²SCAN on nine mostly stiff crystals without moments, the gap's dE/d ln V was on average 1.0 eV from the measured one and its dE/dP 7 meV per GPa, though a soft crystal's error per GPa can be many times that."}, "notes": ["The remaining notes are on the crystal's structure and ground state.", "r²SCAN puts Cu's and Ag's filled d levels too high, so such a compound's gap is typically 0.8 to 1.5 eV too narrow, and can close."], "caution": "Some of these results are doubtful; see the notes after them.", "values": {"gap_slope_with_pressure_meV_per_GPa": 55.8, "gap_slope_with_log_volume_eV": -3.11, "least_direct_gap_slope_with_log_volume_eV": 0.13, "hydrostatic_bulk_modulus_GPa": 55.7}, "structure": {"cell": {"a": 4.012, "c": 27.456}, "sites": [["Sr", "6c", 0, 0, 0.2441], ["Cu", "3a", 0, 0, 0], ["O", "6c", 0, 0, 0.0653], ["Cl", "3b", 0, 0, 0.5]], "relaxed_in": "r²SCAN", "starting_structure": "a measured one from the Crystallography Open Database"}, "ground_state": {"method": "r²SCAN", "program": "dft", "energy_above_hull_meV_per_atom": 0, "band_gap_eV": 2.86, "magnetic_order": "none"}, "notes_on_the_results": {"notes": ["With 2% less and more volume (steps of 0.02 in ln V), and the shape and atoms relaxed, the pressure changes by +1.17 and −1.06 GPa, which is a bulk modulus of 55.7 GPa. Each 1% of volume changes a by 0.31% and c by 0.38%.", "The r²SCAN gap changes by +62 meV when squeezed and by −62 meV when stretched, so dE/d ln V is −3.11 eV and dE/dP is 55.8 meV per GPa.", "The least direct gap changes by −3 meV when squeezed and by +2 meV when stretched, so its dE/d ln V is 0.13 eV and its dE/dP is −2.3 meV per GPa.", "A slope of under 1 eV in the volume is within the method's error, so even its sign is unsure.", "The remaining notes are on the crystal's structure and ground state.", "The crystal's relaxation began in space group P3_121 with 18 atoms in the primitive cell, and ended within 0.03 Å of the higher symmetry of space group R-3m."]}, "run_times": {"this_property": ["r²SCAN relaxation in a fixed cell, 5 runs (6 atoms, 392 k-points): from 13 s (1 step) to 23 s (4 steps) on 4 vCPUs, summing to 88 s.", "r²SCAN single point with band energies, 3 runs (6 atoms, 100 k-points): from 9 s (bands at 28 k-points) to 10 s (bands at 39 k-points) on 4 vCPUs (AMD EPYC), summing to 28 s.", "Together these used 7.7 vCPU-minutes."]}}